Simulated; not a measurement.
{"formula": "Ca2AlGe2", "space_group": "P4/mbm", "property": "optical response and colour of a metal", "method": {"name": "r²SCAN", "program": "dft", "known_error": "In our tests on 21 metals, its reflectance near 633 nm missed the measured one by 4 percentage points in the median, but by 19 to 28 in copper, TiN and AuAl₂, and in an earlier test by 38 in VN."}, "notes": ["The spectrum is that of independent particles, without local fields or spin–orbit coupling. The free electrons' damping isn't calculated, but taken as 0.1 eV. The transitions between bands are smeared by 0.1 eV, and their lifetimes, which would smooth peaks and dips, are left out.", "A reflectance is a flat surface's at normal incidence, and the colour is that of its mirror reflection in daylight. They and ε are means over polarisations. The film is free-standing and has that mean ε, and the sunlight is AM1.5G. The sphere is far smaller than the wavelength, and a value for a range is a mean over photon energy. The dip is the lowest clear local minimum from 390 to 750 nm, and its place is only rough.", "The lowest plasmon is taken as the first energy at which ε₁ rises through zero with an ε₂ under 2, or under 5 if that zero is sharp. The strongest peak of energy loss can lie far higher. Over 8 eV ε₁ often grazes zero, so the plasmon can be many eV wide, and another zero could have counted. Its energy hasn't been tested against measurement."], "values": {"unscreened_plasma_energy_of_free_electrons_eV": 3.6, "least_unscreened_plasma_energy_over_polarisations_eV": 3.16, "polarisation_of_plasmon_and_onset": "across c", "lowest_plasmon_eV": 14.02, "interband_onset_eV": null, "reflectance_percent": {"450 nm": 47, "550 nm": 47, "633 nm": 49, "650 nm": 47}, "permittivity_at_633_nm": {"ε1": 7.4, "ε2": 21}, "dip_in_reflectance": {"wavelength_nm": 700, "reflectance_percent": 43}, "interband_ε2": {"0.5 eV": 23, "0.75 eV": 12, "1 eV": 21, "1.25 eV": 28, "1.5 eV": 17, "2 eV": 21, "3 eV": 19, "5 eV": 5.3}, "colour_CIELAB": {"L*": 75, "a*": 0, "b*": 0, "C*": 0}, "sunlight_absorbed_by_an_opaque_piece_percent": 49, "daylight_through_a_10_nm_film_percent": 24, "width_of_hyperbolic_range_eV": 0.24, "absorption_of_a_small_sphere_in_water_um2_per_um3": {"400 to 700 nm": 13, "700 to 1350 nm": 6.3}, "mean_interband_ε2_from_800_to_2500_nm": 20}, "structure": {"cell": {"a": 6.985, "c": 4.573}, "sites": [["Ca", "4g", 0.174, 0.674, 0], ["Al", "2b", 0, 0, 0.5], ["Ge", "4h", 0.3717, 0.8717, 0.5]], "relaxed_in": "r²SCAN", "starting_structure": "a calculated one from the Alexandria database"}, "ground_state": {"method": "r²SCAN", "program": "dft", "energy_above_hull_meV_per_atom": 80, "magnetic_order": "none"}, "notes_on_the_results": {"notes": ["The free electrons' plasma energy is 3.60 eV (3.8 across c and 3.2 along c). The plasmon is given for light polarised across c, where the crystal conducts best. That polarisation's ε₁ first rises through zero at 0.78 eV, but with an ε₂ of 17 that is too damped to count as a plasmon. The lowest zero that is sharp, or has little loss, is the plasmon at 14.02 eV.", "Up to 8 eV, the mean ε₂ of the transitions between bands has local peaks of 32 at 1.2 eV, 20 at 2.0 eV and 6.8 at 5.5 eV. For light polarised across c, the ε₂ of the transitions between bands is already over 1 at 0.3 eV, the lowest energy that is looked at, so no onset is given. A clear window, in which it stays under 1 just above the plasmon, is looked for only where the plasmon lies under 5 eV.", "At 633 nm, by axis, ε is 9.5 + 26i across c and 3.0 + 10i along c. Depending on the polarisation, it reflects 54% across c and 38% along c, a contrast of 16 points.", "The absorption of a small sphere of it in water has no strong, clear peak between 0.5 and 5 eV, but rises to 100 μm² per μm³ by 5 eV. The sphere's plasmon needs ε₁ near −3.5 and a small ε₂.", "From 3.83 eV to 4.07 eV the crystal is hyperbolic: ε₁ is negative for one polarisation and positive for another, and in both larger in size than ε₂. The loss matters least at 4.03 eV, where ε is −7.8 + 7.3i across c and 7.8 + 7.2i along c. Its lower end is set by the negative ε₁, and just beyond it ε is −9.2 + 9.2i across c. Its upper end is set by the positive ε₁, and just beyond it ε is 8.0 + 8.1i along c.", "The remaining notes are on the crystal's structure and ground state.", "Another structure of this formula, one from Alexandria in space group C2/m, lies 30 meV per atom below the crystal."]}, "run_times": {"this_property": ["r²SCAN single point with independent-particle optics (10 atoms, 300 k-points, 150-point k-mesh for the optics, 136 bands, k·p interpolation between the k-points): 1.9 min on 4 vCPUs (Intel Xeon)."]}}